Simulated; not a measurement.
{"fragment": "HfI4", "formula": "HfI4", "face": "HfN(100)", "about": "Part of a network of reactions for the thermal atomic layer deposition of HfN on itself. The slab was cut from the crystal at rev-vdW-DF2's lattice (a = 4.529 Å), and is 6.9 Å thick, with its lowest 50% of atoms held and Hf and N outermost. In rev-vdW-DF2 it had the lowest surface energy of 6 endings with the film's own formula, of 6 low-index faces that aren't polar, each in its smallest cell. In rev-vdW-DF2's tests of this slab with Cl, CO and an adatom, a finer k-mesh than the energies' moved an energy of adsorption by up to 0.02 eV (1.1%), a wider cell (where the site was the same) by 0.01 eV (0.6%), and more held layers by 0.07 eV (3.0%), where the percentages are of those energies' mean size. Its low work function can bring the program's warning of density in the vacuum, but 7.5 Å more vacuum moved the energies of NH₃, NH₂ and Br by at most 0.001 eV (0.1% of their binding). Vibrations are taken on a rigid slab, so by the reduced mass the stretch of a bond to one of its N, other than H's, can be a quarter or more too low.", "method": "Plane-wave PAW DFT. rev-vdW-DF2 made the structures and vibrations, from starts that learned potentials proposed, and r²SCAN+rVV10, optB88-vdW and RPBE are single points on those structures. optB88-vdW is close kin to rev-vdW-DF2, so their agreement shows little, and RPBE has no dispersion, so it binds large fragments too weakly. A star marks what is adsorbed. Each fragment is alone in its cell on a clean face, where a film that grows is crowded and rough. Energies are electronic, with no zero-point energy unless they say so. The slab is Hf40N40, with its lowest 40 atoms held, in a cell of 1.03 nm² by 22.5 Å, with a dipole correction. Its k-mesh is 2×2 shifted for structures and 3×3 for energies, which are extrapolated from a Gaussian smearing of 0.2 eV. Each energy had a search for lower electronic states. rev-vdW-DF2's also tested for a magnet, and the other methods have spin only where it found one. Free molecules and solids were relaxed in rev-vdW-DF2 too, in cells and meshes of their own, and each method has one cutoff for them and the slab. Atoms count as bonded within 1.22 times the sum of their covalent radii plus 0.1 Å, and hollows of different stacking aren't told apart. Wavenumbers are with the slab held still, so by the reduced mass the stretch of a bond to one of its atoms is too low, by up to about half where that atom is much the lighter.", "search": "The learned potential PET-MAD relaxed 112 starts, which were made by bringing the free molecule down onto the face, and as that could put its centre on the slab, 72 more that were docked. It then tried 96 changes to the lowest. Another learned potential relaxed 144 more starts. DFT relaxed 2 of the proposed structures.", "known_errors": ["Against 9 binding energies of H, O and small molecules on Ru, Rh and Ir, derived from measurements, the mean absolute error was 0.33 eV (29% of the mean size) in rev-vdW-DF2, 0.49 (43%) in r²SCAN+rVV10, 0.33 (29%) in optB88-vdW and 0.29 (25%) in RPBE. In rev-vdW-DF2, all of them were too strong. RPBE's error is mostly that of NH₃ and two alkanes, which it binds too weakly or not at all. In rev-vdW-DF2, 7 differences between them of over 0.2 eV (0.61 on average) were 25% off, and 100% had the right sign. So rev-vdW-DF2 missed our pass mark (0.2 eV and 25%, with differences under 50% off and 85% right in sign). Trends between faces are barely tested. No measured case had a halogen, a precursor or a large ligand, or was on Mo or a compound.", "In all 26 whole reactions that were checked against tabulated enthalpies (of metal halides, carbonyls and RuO₄), all four methods put the way from the gaseous precursor to the film too far uphill, by a mean 1.6 to 1.9 eV a molecule (47% to 57% of the mean size). Their spread doesn't show this error, and how it's shared among the steps is unknown.", "A random 75 early fragments were searched again, about three times as hard and from another seed. In rev-vdW-DF2 that found a state over 0.1 eV lower (3% of a mean formation energy) in 6 of them, by at most 0.8 eV. The larger ones among them had had about 50 to 65 starts on PET-MAD, where later ones have 112."], "adsorption_energy_eV": {"reaction": "HfI4(g) → HfI4*", "rev-vdW-DF2": -4.8, "r²SCAN+rVV10": -5.5, "optB88-vdW": -4.97, "RPBE": -2.73, "range": "2.77 eV, 62% of their mean size (0.70 eV without RPBE)", "signs": "agree"}, "formation_energy_eV": {"reaction": "Hf(solid) + 4 HI(g) → HfI4* + 2 H2(g)", "rev-vdW-DF2": -9.77, "r²SCAN+rVV10": -10.81, "optB88-vdW": -10.2, "RPBE": -7.69, "range": "3.12 eV, 32% of their mean size (1.04 eV without RPBE)", "signs": "agree"}, "desorption": {"about": "Whole, by detailed balance with an ideal gas, assuming that every collision sticks with no barrier, on 15 sites a nm². It may react sooner. The adsorbate's atoms vibrate harmonically on a rigid slab, with imaginary modes and those under 50 cm⁻¹ raised to that, which understates the entropy of what is loosely bound.", "°C": [200, 300, 400], "rev-vdW-DF2_zero_point_change_on_adsorbing_eV": 0.02, "free_energy_of_adsorption_at_10_Pa_eV": {"rev-vdW-DF2": [-3.32, -3.03, -2.73], "r²SCAN+rVV10": [-4.02, -3.72, -3.43], "optB88-vdW": [-3.48, -3.19, -2.9], "RPBE": [-1.25, -0.95, -0.66]}, "log10_rate_constant_per_s": {"rev-vdW-DF2": [-31.9, -23.2, -17.1], "r²SCAN+rVV10": [-39.3, -29.3, -22.3], "optB88-vdW": [-33.6, -24.6, -18.3], "RPBE": [-9.8, -4.9, -1.5], "range": [29.5, 24.4, 20.8], "range_without_RPBE": [7.4, 6.1, 5.2]}}, "in_rev-vdW-DF2": {"bonded": "Hf to 4 Hf and 1 N; I to 1 Hf (×4)", "bonds_to_the_slab_Å": {"Hf1–N(s)": [2.17], "Hf1–Hf(s)": [3.19, 3.19, 3.19, 3.19], "I2–Hf(s)": [2.96], "I3–Hf(s)": [2.96], "I4–Hf(s)": [2.96], "I5–Hf(s)": [2.96]}, "own_bonds_Å": {"Hf1–I2": 2.88, "Hf1–I3": 2.88, "Hf1–I4": 2.88, "Hf1–I5": 2.88}, "bader_charge_e": -0.86, "bader_charges_e": {"Hf1": 1.5, "I2": -0.59, "I3": -0.59, "I4": -0.59, "I5": -0.59}, "work_function_eV": {"clean": 2.87, "with_it": 3.75}, "d_band_centre_of_the_bonded_atoms_when_clean_eV": 1.44, "largest_move_of_a_slab_atom_Å": 0.15, "wavenumbers_cm-1": "29 35 35 68 69 69 78 91 91 92 115 116 153 153 159", "poses_and_their_eV_above_it_on_the_structures_mesh": [["Hf to 4 Hf and 1 N; I to 1 Hf (×4)", 0.0], ["Hf to 1 Hf; I to 1 Hf (×4)", 1.33]], "structure_Å": "Hf1 0.00 0.00 2.21; I2 -2.50 1.25 2.91; I3 2.50 -1.25 2.91; I4 1.25 2.50 2.91; I5 -1.25 -2.50 2.91; Hf(s) -2.05 1.03 -0.01; Hf(s) 1.03 2.05 -0.01; Hf(s) 2.05 -1.03 -0.01; Hf(s) -1.03 -2.05 -0.01; N(s) 0.00 0.00 0.04"}, "run_times": ["a search for a fragment's poses with the learned potential PET-MAD (85 atoms): 575 s on 16 vCPUs (AMD EPYC).", "relaxations with a learned potential, and not DFT (85 atoms): 30 s on one shared H100.", "rev-vdW-DF2 relaxation of a slab, 3 runs (80 to 85 atoms): 41 to 328 s each on 16 vCPUs (AMD EPYC, Intel Xeon).", "rev-vdW-DF2 single point on a slab, with a search for lower electronic states, 3 runs (80 to 85 atoms): 29 to 711 s each on 16 vCPUs (AMD EPYC, Intel Xeon).", "r²SCAN+rVV10 single point on a slab, with a search for lower electronic states, 2 runs (80 to 85 atoms): 329 to 399 s each on 16 vCPUs (Intel Xeon).", "optB88-vdW single point on a slab, with a search for lower electronic states, 2 runs (80 to 85 atoms): 119 to 164 s each on 16 vCPUs (Intel Xeon).", "RPBE single point on a slab, with a search for lower electronic states, 2 runs (80 to 85 atoms): 51 to 171 s each on 16 vCPUs (AMD EPYC, Intel Xeon).", "rev-vdW-DF2 force constants of an adsorbate by finite differences in the DFT code (85 atoms): 511 s on 16 vCPUs (AMD EPYC)."]}